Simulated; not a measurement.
{"formula": "MnCoRhSi", "space_group": "F-43m", "property": "magnetic ground state among collinear orders", "method": {"name": "r²SCAN", "program": "dft", "known_error": "On metals of V to Ni other than oxides and halides in our tests, it told rightly whether a magnet has a net moment or is an antiferromagnet in 82 of 96, made strong magnets' net moments 14% too large on average, and gave moments to 13 of 22 that have no magnetic order. Its competing phases and elements may have used any of our builds. Put on one zero, their energies agreed within 0.13 meV per atom in nine of ten, but about one magnetic run in fifty ended in another state."}, "notes": ["The moments are spins alone, and a site's is that within a sphere whose radius is about 0.4 of its atom's shortest bond.", "The polarisation is averaged over about 0.1 eV.", "Moments that are too large can reverse the polarisation's sign, as they do in iron.", "r²SCAN puts the magnetic metals Cr, Fe and Co too low in energy beside many of their compounds, so one that has been made can seem unstable, most of all where that element is among its competing phases.", "In our tests r²SCAN made most magnetic metals' net moments too large, a few by over half. A weak moment can be several times too large, and even a large one may not be real."], "caution": "Some of these results are doubtful; see the notes after them.", "values": {"magnetic_order": "ferromagnetic", "kind_of_order_is_decided_in_this_method": true, "net_moment_μB_per_formula_unit": 5.0, "magnetisation_T": 1.2, "site_moments_μB": {"Mn": 3.46, "Co": 1.36, "Rh": 0.35, "Si": -0.05}, "spin_polarisation_at_fermi_level_percent": 96, "list_of_orders": [{"order": "parallel spins", "energy_meV_per_magnetic_atom": 0}, {"order": "spins opposed in 1/4 of the Co–Mn pairs at 2.51 Å, none of the Co–Co pairs at 4.10 Å and 1/4 of the Co–Mn pairs at 4.81 Å", "energy_meV_per_magnetic_atom": 142}, {"order": "spins opposed in 1/4 of the Co–Mn pairs at 2.51 Å, half of the Co–Co pairs at 4.10 Å and 7/12 of the Co–Mn pairs at 4.81 Å", "energy_meV_per_magnetic_atom": 165}]}, "structure": {"cell": {"a": 5.796}, "sites": [["Mn", "4a", 0, 0, 0], ["Co", "4c", 0.25, 0.25, 0.25], ["Rh", "4d", 0.75, 0.75, 0.75], ["Si", "4b", 0.5, 0.5, 0.5]], "relaxed_in": "r²SCAN", "starting_structure": "a calculated one from the Open Quantum Materials Database"}, "ground_state": {"method": "r²SCAN", "program": "dft", "energy_above_hull_meV_per_atom": 21}, "notes_on_the_results": {"notes": ["By their coarse meshes of k-points, the list's energies can be several meV off.", "This is the lowest state found from ten collinear starts. The list's distances and energies, per Mn or Co atom, are from rougher runs with fewer k-points, on the structure relaxed from parallel spins. With the two compared states relaxed and with the full k-points, the best other state of short period (spins opposed in half of the Co–Mn pairs at 2.51 Å, 2/3 of Co–Co at 4.10 Å and half of Co–Mn at 4.81 Å) lies 203 meV per Mn or Co atom higher. An order that turns over less often, as with two layers up and two down, or unevenly, as with one spin in four, lies closer to parallel spins, at +142 meV per Mn or Co atom in the rougher runs, but isn't counted as the best other state. At least one more order whose period is longer than the shortest in its direction lies closer too, and isn't counted either. The list leaves out further states, from +210 up.", "The minority spin has a gap of 1.24 eV, with the Fermi level within 0.05 eV of its lower edge."]}}